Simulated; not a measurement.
{"formula": "Rh2O3", "space_group": "R-3c", "property": "relaxed structure and ground state", "method": {"name": "BEEF-vdW", "program": "VASP 6.6.1", "in_general": "The crystal is relaxed with density functional theory in VASP, a plane-wave PAW code, using BEEF-vdW, a nonlocal van der Waals functional that was trained on molecules, solids and surfaces, with spin. DFT starts from a learned potential's guess (PET-MAD or PET-OMat) where that lies near the starting structure, and from the starting structure too where the guess goes far. A few collinear magnetic orders are tried wherever a moment survives, and the relaxation keeps the starting symmetry unless such an order lowers it. All this is at 0 K, for perfectly ordered crystals, without zero-point energy, spin–orbit coupling or a Hubbard U. VASP gives the energies, forces and stresses, and our own optimiser moves the atoms and the cell, with the stress corrected for the finite cutoff."}, "values": {"volume_Å3_per_atom": 11.07, "density_g_per_cm3": 7.61, "formation_energy_eV_per_atom": -0.664, "band_gap_eV": 0.58, "least_direct_gap_eV": 0.84, "magnetic_order": "none"}, "structure": {"cell": {"a": 5.217, "c": 14.088}, "sites": [["Rh", "12c", 0, 0, 0.1507], ["O", "18e", 0.2997, 0, 0.25]], "relaxed_in": "BEEF-vdW", "starting_structure": "a calculated one from the Materials Project", "before_relaxation": {"space_group": "R-3c", "cell": {"a": 5.143, "c": 13.887}, "sites": [["Rh", "12c", 0, 0, 0.1508], ["O", "18e", 0.2999, 0, 0.25]]}}, "notes_on_the_results": {"notes": ["Relaxed Rh₂O₃: space group R-3c, 10 atoms in the primitive cell, 11.07 Å³ per atom, 7.61 g/cm³", "Neighbours: Rh has 6 O (3 at 2.06 and 3 at 2.10 Å) [RhO₆ octahedron, angles 80 to 101°]. O has 4 Rh (2 at 2.06 and 2 at 2.10 Å). The shortest Rh–Rh distance is 2.80 Å.", "Formation energy: −0.664 eV per atom, from fcc Rh (space group Fm-3m) and O₂ molecules.", "Magnetism: no moments survive from a start with parallel spins.", "Band gap (BEEF-vdW): 0.58 eV, indirect, from Γ to the zone-boundary point k = (0, 0.5, 1). The least direct gap is 0.84 eV, at a point near k = (0, 0.2, 0.23). Here k is in the reciprocal axes of the conventional cell."]}, "run_times": {"this_calculation": ["VASP, BEEF-vdW single point, 2 runs (10 atoms): 41 s (50 k-points, spin-polarised, light settings) and 58 s (6×6×6 k-mesh) on 16 vCPUs (Intel Xeon).", "The learned potential PET-OMat, finite-difference Hessian to precondition DFT's relaxation (10 atoms): 7 s on 4 vCPUs (Intel Xeon).", "VASP, BEEF-vdW relaxation (10 atoms, 108 k-points, 3 steps): 2.9 min on 16 vCPUs (AMD EPYC).", "VASP, BEEF-vdW single point with band energies (10 atoms, 6×6×6 k-mesh, bands at 168 k-points): 2.3 min on 16 vCPUs (Intel Xeon).", "Together these used 1.8 vCPU-hours."]}}